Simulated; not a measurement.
{"formula": "Cs2ZnPo2", "space_group": "Ibam", "property": "effective masses", "method": {"name": "r²SCAN+rVV10 without spin–orbit coupling or phonons, as the bare bands' conductivity masses, averaged over each edge's carriers at 300 K", "program": "The DFT code and BoltzTraP2 26.3.1", "known_error": "Without spin–orbit coupling, masses in compounds of Tl, Pb, Bi, Po or At can be far off, and in our tests on two lead chalcogenides were about four times the measured ones or more."}, "notes": ["A carrier's mass is the harmonic mean over directions.", "The distance to the next band is the least at one k-point, among the states within 0.1 eV of the edge.", "Spin–orbit coupling on its heavy atoms can change the masses markedly.", "Coordinates of k are in the reciprocal axes of the conventional cell.", "The remaining notes are on the crystal's structure and ground state.", "Nearly all the compounds of Po from which the hull is built are copies of like elements' compounds, so a missing competing phase is likelier than usual.", "Without spin–orbit coupling, the gap in r²SCAN+rVV10 of a compound of Pb, Bi or Po can be far wider than the real one, as it is in PbTe and Bi₂Te₃.", "With spin–orbit coupling a gap in r²SCAN+rVV10 is usually too narrow, so it needn't be nearer the real one than the gap without."], "values": {"electron_mass_mₑ": 0.2, "electron_masses_by_direction_mₑ": {"along c": 0.16, "along b": 0.22, "along a": 0.22}, "electron_density_of_states_mass_mₑ": 0.19, "effective_density_of_conduction_states_at_300_K_per_cm3": 2.1e+18, "conduction_bottom_at": "Γ", "distance_to_the_next_conduction_band_eV": 0.95, "hole_mass_mₑ": 1.4, "hole_masses_by_direction_mₑ": {"along a": 0.88, "along c": 1.1, "along b": 16}, "hole_density_of_states_mass_mₑ": 4.3, "effective_density_of_valence_states_at_300_K_per_cm3": 2.2e+20, "valence_top_at": "near k = (0, 0, 0.25)", "distance_to_the_next_valence_band_eV": 0.0}, "structure": {"cell": {"a": 7.927, "b": 15.435, "c": 7.307}, "sites": [["Cs", "8j", 0.1786, 0.3576, 0], ["Zn", "4a", 0, 0, 0.25], ["Po", "8j", 0.1798, 0.1005, 0]], "relaxed_in": "r²SCAN+rVV10", "starting_structure": "a guess, made by putting other elements into another crystal's structure, with its cell estimated from like compounds, by learned potentials and a fit to DFT's volumes"}, "ground_state": {"method": "r²SCAN+rVV10", "program": "dft", "energy_above_hull_meV_per_atom": 0, "magnetic_order": "none"}, "run_times": {"this_property": ["r²SCAN+rVV10 single point with band energies, 6 runs (10 atoms, 24 k-points): from 10 s (bands at 30 k-points) to 92 s (bands at 320 k-points) on 16 vCPUs, summing to 5.8 min.", "BoltzTraP2, band interpolation and Boltzmann transport (10 atoms, 5 bands, 592 irreducible k-points): 10 s on 4 vCPUs (AMD EPYC).", "Together these used 93 vCPU-minutes."]}}